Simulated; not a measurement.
{"formula": "CeCu3Cr4O12", "space_group": "Im-3", "property": "relaxed structure and formation energy", "method": {"name": "r²SCAN+U (U = 1 eV on Ce and 1 eV on Cr)", "program": "dft", "known_error": "On oxides and halides of Ce and uranium in our tests, it missed measured formation enthalpies by 0.04 eV per atom on average."}, "notes": ["A learned potential took the relaxation's first steps, and DFT finished it. No distortion of lower symmetry was looked for, except any that an order of spins or orbitals brings, so the crystal may be unstable against one.", "The hull is built from a list of measured and predicted phases of these elements, in the same method. Most of those were relaxed by a learned potential and then loosely by DFT, which in a few left the potential's cell as it was.", "The energies of the metals with a U, and of O₂, F₂ and Cl₂, each have a shift that is fitted to measured formation enthalpies.", "The formation energy is relative to Ce's fitted energy, fcc Cu, Cr's fitted energy and O₂'s fitted energy.", "Our list of phases has no other structure of this formula, so none was compared.", "r²SCAN binds monovalent Cu in oxides too weakly against divalent Cu and the metal, by about 0.1 eV for each Cu atom in our test against measurement. So it makes Cu₂O unstable against CuO and Cu, though the real one is stable.", "r²SCAN+U can choose the wrong magnetic order, or give one to a crystal that really has none."], "caution": "Some of these results are doubtful; see the notes after them.", "values": {"formation_energy_eV_per_atom": -2.035, "energy_above_hull_meV_per_atom": 1, "band_gap_eV": 0.0, "states_at_fermi_level_per_eV_per_atom": 0.12, "unenhanced_sommerfeld_coefficient_mJ_per_K2_per_mol_of_atoms": 0.28, "density_g_per_cm3": 6.23, "volume_Å3_per_atom": 9.74, "magnetic_order": "ferrimagnetic", "kind_of_order_is_decided_in_this_method": false, "net_moment_μB_per_formula_unit": 0.99, "dimensions_of_bonding": 3, "is_polar": false, "nearest_neighbours_Å": {"Cu–O": 1.9, "Cr–O": 1.95, "Ce–O": 2.54}, "neighbours": {"Ce": "12 O at 2.54 Å [CeO₁₂ icosahedron]", "Cu": "4 O at 1.90 Å [CuO₄ square, angles 82 to 98°]", "Cr": "6 O at 1.95 Å [CrO₆ octahedron]", "O": "1 Cu at 1.90 Å, 2 Cr at 1.95 Å and 1 Ce at 2.54 Å"}, "shortest_distances_of_other_pairs_Å": {"Ce–Cr": 3.16, "Cu–Cr": 3.16, "Ce–Cu": 3.65, "Cu–Cu": 3.65, "Cr–Cr": 3.65}, "lowest_mixture_of_other_formulas": [{"formula": "CrO2", "space_group": "P4_2/mnm", "share_of_atoms": 0.3, "formation_energy_eV_per_atom": -2.077, "structure_is_from": "the Materials Project"}, {"formula": "CuO", "space_group": "C2/c", "share_of_atoms": 0.3, "formation_energy_eV_per_atom": -0.845, "structure_is_from": "the Materials Project"}, {"formula": "Cr2O3", "space_group": "R-3c", "share_of_atoms": 0.25, "formation_energy_eV_per_atom": -2.375, "structure_is_from": "the Materials Project"}, {"formula": "CeO2", "space_group": "Fm-3m", "share_of_atoms": 0.15, "formation_energy_eV_per_atom": -3.768, "structure_is_from": "the Materials Project"}], "energy_above_that_mixture_meV_per_atom": 1}, "structure": {"cell": {"a": 7.302}, "sites": [["Ce", "2a", 0, 0, 0], ["Cu", "6b", 0, 0.5, 0.5], ["Cr", "8c", 0.25, 0.25, 0.25], ["O", "24g", 0, 0.1713, 0.3033]], "relaxed_in": "r²SCAN+U (U = 1 eV on Ce and 1 eV on Cr)", "before_relaxation": {"source": "a calculated one from the Open Quantum Materials Database", "space_group": "Im-3", "cell": {"a": 7.336}, "sites": [["Ce", "2a", 0, 0, 0], ["Cu", "6b", 0, 0.5, 0.5], ["Cr", "8c", 0.25, 0.25, 0.25], ["O", "24g", 0, 0.1791, 0.303]]}}, "notes_on_the_results": {"notes": ["The states at the Fermi level are averaged over about 0.1 eV. Its bands overlap so little that this average may be what gives it most of them, so they and the Sommerfeld coefficient are only rough.", "Through its 12 O, Ce shares faces with 8 Cr, and edges with 6 Cu. Through its 4 O, Cu shares edges with 2 Ce, and corners with 8 Cr. Through its 6 O, Cr shares faces with 2 Ce, and corners with 6 Cu and 6 Cr (Cr–O–Cr 138°).", "The relaxed crystal is itself among the listed phases, one from Alexandria.", "The magnetic order is undecided, since the lowest states are too close to rank with confidence.", "In its magnetic order, a distortion strains the crystal by up to 0.5% and shifts atoms by up to 0.03 Å, which is averaged out in the structure that is given. Before that averaging, 1/3 of Cu has 4 O at 1.90 Å, 1/3 has 4 O at 1.88 Å and 1/3 has 4 O at 1.94 Å.", "Occupations of the f and d shells' natural orbitals, out of 1 for each spin, with U = 1 eV on Ce and 1 eV on Cr: Ce, majority 0.14, 0.11 × 2, 0.04, 0.03, 0.02, 0.01 and minority 0.12, 0.10 × 2, 0.04, 0.03, 0.02, 0.01; Cr, majority 0.96, 0.94, 0.92, 0.32, 0.31 and minority 0.27, 0.25, 0.13, 0.10 × 2.", "The electrons with a U may settle in several states, and this is the lowest that a search found in this cell.", "It has no gap, as the valence and conduction bands overlap, by at least 0.06 eV.", "The crystal comes out as a metal with its U, which suits insulators: a U favours moments, and an order of charges or orbitals that would open a gap can be missed."]}, "run_times": {"relaxation_and_ground_state": ["r²SCAN+U single point, 32 runs (20 atoms): from 13 s (5×5×5 k-mesh, light settings) to 4.0 min (4×4×4 k-mesh, spin-polarised, light settings) on 4 vCPUs, summing to 46 min.", "r²SCAN+U single point, 61 runs (spin-polarised): from 15 s (20 atoms, 5×5×5 k-mesh, light settings) to 19 min (40 atoms, 64 k-points, light settings) on 16 vCPUs (AMD EPYC), summing to 82 min.", "r²SCAN+U search for the lowest filling of the orbitals, 3 runs (20 atoms, spin-polarised, light settings): from 28 s to 3.9 min (both of those: 16 k-points) on 4 vCPUs, summing to 6.6 min.", "r²SCAN+U relaxation, 12 runs (spin-polarised): from 71 s (20 atoms, 6×6×6 k-mesh, 6 steps) to 8.7 min (40 atoms, 96 k-points, 8 steps) on 16 vCPUs (AMD EPYC), summing to 57 min.", "r²SCAN+U single point with band energies, 5 runs (20 atoms, 8×8×8 k-mesh, spin-polarised): from 1.9 min (bands at 39 k-points) to 3.2 min (bands at 364 k-points) on 16 vCPUs (AMD EPYC), summing to 12 min.", "Together these used 44 vCPU-hours."]}}